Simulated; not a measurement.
{"material": "Ge₀.₉₃₇₅Sn₀.₀₆₂₅/GaAs on GaAs(110)", "family": "junctions between semiconductors of different families", "design": {"substrate": "GaAs", "face": "110", "first": "Ge0.9375Sn0.0625", "second": "GaAs"}, "junction": "Ge₀.₉₃₇₅Sn₀.₀₆₂₅/GaAs on GaAs(110)", "substrate": "GaAs", "face": "110", "method": "VASP. Each layer is strained to the substrate's lattice and relaxed in r²SCAN+rVV10. Its band edges are HSE06's, plus the shift that spin–orbit coupling gives the valence edge in r²SCAN. A superlattice of the two, relaxed in r²SCAN, lines them up. An alloy's conduction edge is the centre of its lowest unfolded valley. Its valence edge comes from the centre of its cell's three top levels, split again by the standard three-band formula, with its parents' calculated splitting under this strain and the cell's own strength of spin–orbit coupling.", "check_against_measurements": {"summary": "Against 14 measured junctions between families, the barrier for holes missed by 0.38 eV on average and by up to 0.75. Ten have germanium or its tin alloy as one side, six of them from one laboratory, and all ten steps came out too large in size. Only two join a III–V to a II–VI, and both came out about 0.2 eV too small. The other two, with silicon and copper chloride, came out 0.6 eV too small, and silicon-rich layers were left out of these rules after that was seen. Ten were measured on (001), where the offset depends on the interface's make-up, and all were calculated on (110). Barriers for electrons missed by 0.34 on average, their changes were no better than predicting none, and the gaps weren't scored.", "properties": {"barrier for holes": {"bar": "missed, with values 0.38 eV off on average against a bar of 0.34, though its error in a change is 0.17 where predicting no change has 0.49", "least_change_taken_as_resolved": "0.65 eV"}}, "failed": {"barrier for electrons": "an error in a change of 0.34 eV, against a bar of 0.17 and 0.33 for predicting no change"}}, "limits": "The atoms are at rest and the interfaces abrupt. Each layer is taken as coherent and uniform, whether or not it could be grown so. This method's gaps are mostly too small, by up to about 0.3 eV in cubic III–V compounds, 0.5 in cubic II–VI ones and 0.9 in ZnO, so it can close a narrow gap that is really open. Real interfaces between families mix and dope each other, which is left out. Against the centre of the top levels in cells of 256 atoms, in r²SCAN without spin–orbit coupling, an alloy's valence edge was mostly within 0.04 eV, but up to 0.12 too low in alloys of very unlike anions, whose highest, partly localised level lay up to 0.18 above it. The small cell also mixes the valleys, so the conduction edge can lie 0.3 eV above the cell's lowest level, and is then uncertain by about 0.1.", "definition": "A barrier is the step in energy that a carrier meets in passing from the first layer into the second, as the mean of the superlattice's two interfaces. For electrons it is the second layer's conduction edge less the first's, and for holes the first layer's valence edge less the second's.", "barriers_eV": {"HSE06": {"electrons": 0.096, "holes": 0.731}, "HSE06 with spin–orbit coupling": {"electrons": 0.096, "holes": 0.726}}, "alignment_as_calculated": "of type I, with both carriers in the first layer, though its smaller barrier is near enough to zero for the method's error to change the type", "first_layer": {"material": "Ge0.9375Sn0.0625", "cell": "one special quasirandom structure of 32 atoms", "unstrained_a_by_Vegards_law_A": 5.705, "mean_strain_in_plane_percent": -0.95, "strain_along_growth_axis_percent": 0.6, "mean_tensile_stress_in_plane_GPa": -1.8, "mean_bond_lengths_A": {"Ge–Ge": 2.445, "Ge–Sn": 2.568}, "band_gap_eV": {"HSE06": 0.586, "HSE06 with spin–orbit coupling": 0.483}, "HSE06_valleys_above_conduction_edge_eV": {"L": [0.16, 0.18, 0.0, 0.01], "Γ": [0.06], "Δ": [0.37, 0.37, 0.26], "X": [0.48, 0.53, 0.35]}, "splitting_of_top_two_valence_bands_from_its_parents_under_this_strain_eV": 0.074, "small_cells_own_highest_level_above_the_valence_edge_eV": 0.001, "structure_before_relaxing": {"cell_A": [[7.992, 0.0, 0.0], [0.0, 11.302, 0.0], [0.0, 0.0, 8.114]], "symbols": ["Ge", "Ge", "Ge", "Ge", "Ge", "Ge", "Ge", "Ge", "Ge", "Ge", "Ge", "Ge", "Ge", "Sn", "Ge", "Ge", "Ge", "Ge", "Ge", "Ge", "Ge", "Ge", "Ge", "Ge", "Ge", "Ge", "Ge", "Ge", "Ge", "Ge", "Ge", "Sn"], "positions_A": [[0.0, 0.0, 1.014], [0.0, 1.413, 3.043], [1.998, 2.826, 3.043], [1.998, 4.238, 1.014], [0.0, 0.0, 5.071], [0.0, 1.413, 7.1], [1.998, 2.826, 7.1], [1.998, 4.238, 5.071], [0.0, 5.651, 1.014], [0.0, 7.064, 3.043], [1.998, 8.476, 3.043], [1.998, 9.889, 1.014], [0.0, 5.651, 5.071], [0.0, 7.064, 7.1], [1.998, 8.476, 7.1], [1.998, 9.889, 5.071], [3.996, 0.0, 1.014], [3.996, 1.413, 3.043], [5.994, 2.826, 3.043], [5.994, 4.238, 1.014], [3.996, 0.0, 5.071], [3.996, 1.413, 7.1], [5.994, 2.826, 7.1], [5.994, 4.238, 5.071], [3.996, 5.651, 1.014], [3.996, 7.064, 3.043], [5.994, 8.476, 3.043], [5.994, 9.889, 1.014], [3.996, 5.651, 5.071], [3.996, 7.064, 7.1], [5.994, 8.476, 7.1], [5.994, 9.889, 5.071]]}, "structure_after_relaxing": {"cell_A": [[7.992, 0.0, 0.0], [0.0, 11.302, 0.0], [0.0, 0.0, 8.116]], "symbols": ["Ge", "Ge", "Ge", "Ge", "Ge", "Ge", "Ge", "Ge", "Ge", "Ge", "Ge", "Ge", "Ge", "Sn", "Ge", "Ge", "Ge", "Ge", "Ge", "Ge", "Ge", "Ge", "Ge", "Ge", "Ge", "Ge", "Ge", "Ge", "Ge", "Ge", "Ge", "Sn"], "positions_A": [[0.003, 0.005, 1.016], [0.017, 1.43, 3.031], [2.015, 2.831, 3.028], [2.012, 4.207, 1.03], [0.086, 0.081, 5.074], [0.017, 1.43, 7.117], [1.998, 2.854, 7.117], [2.012, 4.212, 5.056], [0.013, 5.557, 1.098], [0.019, 7.028, 3.023], [2.002, 8.483, 3.04], [2.015, 9.907, 1.027], [-0.002, 5.582, 4.983], [0.014, 7.034, 7.114], [2.08, 8.564, 7.098], [2.018, 9.917, 5.055], [3.995, 0.028, 1.034], [3.981, 1.429, 3.031], [5.978, 2.808, 3.044], [5.976, 4.208, 1.03], [3.917, 0.106, 5.061], [3.981, 1.433, 7.119], [5.995, 2.832, 7.101], [5.978, 4.21, 5.055], [3.976, 5.635, 1.015], [3.981, 7.034, 3.026], [5.996, 8.401, 2.957], [5.978, 9.903, 1.037], [3.995, 5.659, 5.071], [3.973, 7.042, 7.119], [5.902, 8.483, 7.198], [5.982, 9.898, 5.059]]}}, "second_layer": {"material": "GaAs", "cell": "four atoms", "unstrained_a_by_Vegards_law_A": 5.651, "mean_strain_in_plane_percent": 0.0, "strain_along_growth_axis_percent": -0.0, "mean_tensile_stress_in_plane_GPa": -0.0, "mean_bond_lengths_A": {"Ga–As": 2.447}, "band_gap_eV": {"HSE06": 1.412, "HSE06 with spin–orbit coupling": 1.304}, "HSE06_valleys_above_conduction_edge_eV": {"Γ": [-0.0], "L": [0.35, 0.35, 0.35, 0.35], "Δ": [0.62, 0.62, 0.62], "X": [0.65, 0.65, 0.65]}, "r2SCAN_splitting_of_top_two_valence_bands_eV": 0.0, "structure_before_relaxing": {"cell_A": [[3.996, 0.0, 0.0], [0.0, 5.651, 0.0], [0.0, 0.0, 3.996]], "symbols": ["Ga", "As", "Ga", "As"], "positions_A": [[0.0, 0.0, 0.999], [0.0, 1.413, 2.997], [1.998, 2.826, 2.997], [1.998, 4.238, 0.999]]}, "structure_after_relaxing": {"cell_A": [[3.996, 0.0, 0.0], [0.0, 5.651, 0.0], [0.0, 0.0, 3.996]], "symbols": ["Ga", "As", "Ga", "As"], "positions_A": [[0.0, 0.0, 0.999], [0.0, 1.413, 2.997], [1.998, 2.826, 2.997], [1.998, 4.238, 0.999]]}}, "superlattice_before_relaxing": {"cell_A": [[7.992, 0.0, 0.0], [0.0, 11.302, 0.0], [0.0, 0.0, 32.216]], "symbols": ["Ge", "Ge", "Ge", "Ge", "Ge", "Ge", "Ge", "Ge", "Ge", "Ge", "Ge", "Ge", "Ge", "Sn", "Ge", "Ge", "Ge", "Ge", "Ge", "Ge", "Ge", "Ge", "Ge", "Ge", "Ge", "Ge", "Ge", "Ge", "Ge", "Ge", "Ge", "Sn", "Ge", "Ge", "Ge", "Ge", "Ge", "Ge", "Ge", "Ge", "Ge", "Ge", "Ge", "Ge", "Ge", "Sn", "Ge", "Ge", "Ge", "Ge", "Ge", "Ge", "Ge", "Ge", "Ge", "Ge", "Ge", "Ge", "Ge", "Ge", "Ge", "Ge", "Ge", "Sn", "Ga", "As", "Ga", "As", "Ga", "As", "Ga", "As", "Ga", "As", "Ga", "As", "Ga", "As", "Ga", "As", "Ga", "As", "Ga", "As", "Ga", "As", "Ga", "As", "Ga", "As", "Ga", "As", "Ga", "As", "Ga", "As", "Ga", "As", "Ga", "As", "Ga", "As", "Ga", "As", "Ga", "As", "Ga", "As", "Ga", "As", "Ga", "As", "Ga", "As", "Ga", "As", "Ga", "As", "Ga", "As", "Ga", "As", "Ga", "As", "Ga", "As", "Ga", "As"], "positions_A": [[0.003, 0.005, 1.016], [0.017, 1.43, 3.031], [2.015, 2.831, 3.028], [2.012, 4.207, 1.03], [0.086, 0.081, 5.074], [0.017, 1.43, 7.117], [1.998, 2.854, 7.117], [2.012, 4.212, 5.056], [0.013, 5.557, 1.098], [0.019, 7.028, 3.023], [2.002, 8.483, 3.04], [2.015, 9.907, 1.027], [7.99, 5.582, 4.983], [0.014, 7.034, 7.114], [2.08, 8.564, 7.098], [2.018, 9.917, 5.055], [3.995, 0.028, 1.034], [3.981, 1.429, 3.031], [5.978, 2.808, 3.044], [5.976, 4.208, 1.03], [3.917, 0.106, 5.061], [3.981, 1.433, 7.119], [5.995, 2.832, 7.101], [5.978, 4.21, 5.055], [3.976, 5.635, 1.015], [3.981, 7.034, 3.026], [5.996, 8.401, 2.957], [5.978, 9.903, 1.037], [3.995, 5.659, 5.071], [3.973, 7.042, 7.119], [5.902, 8.483, 7.198], [5.982, 9.898, 5.059], [0.003, 0.005, 9.132], [0.017, 1.43, 11.147], [2.015, 2.831, 11.144], [2.012, 4.207, 9.146], [0.086, 0.081, 13.19], [0.017, 1.43, 15.233], [1.998, 2.854, 15.233], [2.012, 4.212, 13.172], [0.013, 5.557, 9.214], [0.019, 7.028, 11.14], [2.002, 8.483, 11.157], [2.015, 9.907, 9.144], [7.99, 5.582, 13.099], [0.014, 7.034, 15.23], [2.08, 8.564, 15.215], [2.018, 9.917, 13.172], [3.995, 0.028, 9.15], [3.981, 1.429, 11.147], [5.978, 2.808, 11.16], [5.976, 4.208, 9.147], [3.917, 0.106, 13.177], [3.981, 1.433, 15.235], [5.995, 2.832, 15.217], [5.978, 4.21, 13.172], [3.976, 5.635, 9.131], [3.981, 7.034, 11.143], [5.996, 8.401, 11.074], [5.978, 9.903, 9.153], [3.995, 5.659, 13.188], [3.973, 7.042, 15.235], [5.902, 8.483, 15.314], [5.982, 9.898, 13.175], [0.0, 0.0, 17.232], [0.0, 1.413, 19.23], [1.998, 2.826, 19.23], [1.998, 4.238, 17.232], [0.0, 0.0, 21.228], [0.0, 1.413, 23.226], [1.998, 2.826, 23.226], [1.998, 4.238, 21.228], [0.0, 0.0, 25.223], [0.0, 1.413, 27.221], [1.998, 2.826, 27.221], [1.998, 4.238, 25.223], [0.0, 0.0, 29.219], [0.0, 1.413, 31.217], [1.998, 2.826, 31.217], [1.998, 4.238, 29.219], [0.0, 5.651, 17.232], [0.0, 7.064, 19.23], [1.998, 8.476, 19.23], [1.998, 9.889, 17.232], [0.0, 5.651, 21.228], [0.0, 7.064, 23.226], [1.998, 8.476, 23.226], [1.998, 9.889, 21.228], [0.0, 5.651, 25.223], [0.0, 7.064, 27.221], [1.998, 8.476, 27.221], [1.998, 9.889, 25.223], [0.0, 5.651, 29.219], [0.0, 7.064, 31.217], [1.998, 8.476, 31.217], [1.998, 9.889, 29.219], [3.996, 0.0, 17.232], [3.996, 1.413, 19.23], [5.994, 2.826, 19.23], [5.994, 4.238, 17.232], [3.996, 0.0, 21.228], [3.996, 1.413, 23.226], [5.994, 2.826, 23.226], [5.994, 4.238, 21.228], [3.996, 0.0, 25.223], [3.996, 1.413, 27.221], [5.994, 2.826, 27.221], [5.994, 4.238, 25.223], [3.996, 0.0, 29.219], [3.996, 1.413, 31.217], [5.994, 2.826, 31.217], [5.994, 4.238, 29.219], [3.996, 5.651, 17.232], [3.996, 7.064, 19.23], [5.994, 8.476, 19.23], [5.994, 9.889, 17.232], [3.996, 5.651, 21.228], [3.996, 7.064, 23.226], [5.994, 8.476, 23.226], [5.994, 9.889, 21.228], [3.996, 5.651, 25.223], [3.996, 7.064, 27.221], [5.994, 8.476, 27.221], [5.994, 9.889, 25.223], [3.996, 5.651, 29.219], [3.996, 7.064, 31.217], [5.994, 8.476, 31.217], [5.994, 9.889, 29.219]]}, "superlattice_after_relaxing": {"cell_A": [[7.992, 0.0, 0.0], [0.0, 11.302, 0.0], [0.0, 0.0, 32.216]], "symbols": ["Ge", "Ge", "Ge", "Ge", "Ge", "Ge", "Ge", "Ge", "Ge", "Ge", "Ge", "Ge", "Ge", "Sn", "Ge", "Ge", "Ge", "Ge", "Ge", "Ge", "Ge", "Ge", "Ge", "Ge", "Ge", "Ge", "Ge", "Ge", "Ge", "Ge", "Ge", "Sn", "Ge", "Ge", "Ge", "Ge", "Ge", "Ge", "Ge", "Ge", "Ge", "Ge", "Ge", "Ge", "Ge", "Sn", "Ge", "Ge", "Ge", "Ge", "Ge", "Ge", "Ge", "Ge", "Ge", "Ge", "Ge", "Ge", "Ge", "Ge", "Ge", "Ge", "Ge", "Sn", "Ga", "As", "Ga", "As", "Ga", "As", "Ga", "As", "Ga", "As", "Ga", "As", "Ga", "As", "Ga", "As", "Ga", "As", "Ga", "As", "Ga", "As", "Ga", "As", "Ga", "As", "Ga", "As", "Ga", "As", "Ga", "As", "Ga", "As", "Ga", "As", "Ga", "As", "Ga", "As", "Ga", "As", "Ga", "As", "Ga", "As", "Ga", "As", "Ga", "As", "Ga", "As", "Ga", "As", "Ga", "As", "Ga", "As", "Ga", "As", "Ga", "As", "Ga", "As"], "positions_A": [[0.002, 0.023, 1.075], [0.021, 1.529, 3.028], [2.009, 2.946, 3.003], [1.996, 4.263, 0.959], [0.087, 0.167, 5.061], [0.017, 1.515, 7.102], [1.998, 2.939, 7.11], [2.016, 4.294, 5.049], [0.013, 5.674, 1.007], [0.022, 7.12, 2.971], [2.001, 8.571, 3.059], [1.994, 9.905, 1.009], [7.989, 5.656, 4.928], [0.014, 7.121, 7.064], [2.081, 8.652, 7.095], [2.023, 10.008, 5.06], [3.995, 0.008, 1.055], [3.978, 1.526, 2.984], [5.986, 2.909, 3.036], [5.997, 4.27, 1.003], [3.917, 0.206, 5.026], [3.982, 1.521, 7.094], [5.997, 2.918, 7.1], [5.975, 4.288, 5.055], [3.985, 5.664, 1.044], [3.978, 7.12, 3.019], [5.995, 8.483, 2.936], [5.999, 9.909, 0.963], [3.997, 5.741, 5.059], [3.974, 7.131, 7.102], [5.901, 8.574, 7.186], [5.979, 9.985, 5.039], [0.004, 0.092, 9.114], [0.016, 1.517, 11.123], [2.014, 2.92, 11.142], [2.012, 4.296, 9.139], [0.087, 0.175, 13.163], [0.02, 1.469, 15.23], [1.996, 2.898, 15.193], [2.011, 4.317, 13.165], [0.015, 5.653, 9.18], [0.018, 7.12, 11.112], [2.003, 8.57, 11.15], [2.014, 9.994, 9.138], [7.988, 5.686, 13.079], [0.021, 7.047, 15.27], [2.074, 8.591, 15.161], [2.02, 10.011, 13.159], [3.994, 0.114, 9.123], [3.981, 1.516, 11.119], [5.978, 2.897, 11.15], [5.978, 4.3, 9.139], [3.918, 0.201, 13.151], [3.977, 1.474, 15.234], [5.996, 2.861, 15.157], [5.978, 4.31, 13.157], [3.977, 5.724, 9.112], [3.982, 7.124, 11.12], [5.995, 8.494, 11.078], [5.979, 9.991, 9.148], [3.997, 5.759, 13.165], [3.966, 7.072, 15.246], [5.907, 8.504, 15.302], [5.983, 9.987, 13.194], [0.002, -0.012, 17.18], [-0.005, 1.316, 19.244], [2.004, 2.705, 19.267], [2.018, 4.157, 17.299], [-0.001, -0.089, 21.245], [0.0, 1.327, 23.241], [1.998, 2.74, 23.234], [1.995, 4.157, 21.239], [-0.0, -0.084, 25.243], [0.0, 1.332, 27.242], [1.998, 2.741, 27.222], [1.998, 4.151, 25.229], [-0.001, -0.092, 29.235], [-0.003, 1.358, 31.225], [1.999, 2.781, 31.252], [1.999, 4.146, 29.219], [0.009, 5.53, 17.328], [-0.003, 6.979, 19.288], [2.0, 8.387, 19.221], [2.015, 9.876, 17.246], [0.0, 5.573, 21.279], [0.0, 6.979, 23.269], [1.997, 8.389, 23.234], [1.995, 9.798, 21.229], [0.0, 5.56, 25.252], [0.0, 6.98, 27.24], [1.998, 8.392, 27.224], [1.998, 9.806, 25.229], [-0.0, 5.554, 29.226], [-0.002, 7.025, 31.188], [1.997, 8.452, 31.265], [1.998, 9.802, 29.222], [3.993, 0.021, 17.208], [3.998, 1.314, 19.281], [5.985, 2.723, 19.244], [5.971, 4.164, 17.253], [3.995, -0.099, 21.265], [3.995, 1.327, 23.25], [5.993, 2.74, 23.23], [5.996, 4.158, 21.231], [3.995, -0.084, 25.247], [3.995, 1.332, 27.242], [5.993, 2.741, 27.226], [5.993, 4.151, 25.229], [3.997, -0.093, 29.232], [4.0, 1.357, 31.218], [5.994, 2.797, 31.274], [5.993, 4.145, 29.226], [3.982, 5.619, 17.205], [3.998, 6.979, 19.243], [5.991, 8.393, 19.262], [5.975, 9.88, 17.305], [3.995, 5.567, 21.242], [3.995, 6.975, 23.244], [5.993, 8.385, 23.245], [5.996, 9.801, 21.257], [3.995, 5.563, 25.243], [3.995, 6.979, 27.24], [5.994, 8.389, 27.214], [5.993, 9.807, 25.229], [3.996, 5.558, 29.236], [3.998, 7.024, 31.215], [5.995, 8.459, 31.233], [5.993, 9.803, 29.198]]}, "run_times": ["r²SCAN+rVV10 relaxation of a strained layer in VASP, 2 runs (4 to 32 atoms): 31 to 1,733 s each on 16 vCPUs (AMD EPYC).", "r²SCAN and HSE06 levels of a strained layer in VASP, 2 runs (4 to 32 atoms): 118 to 3,410 s each on 16 vCPUs (AMD EPYC).", "r²SCAN levels of a strained layer, without and with spin–orbit coupling, in VASP, 2 runs (4 to 32 atoms): 30 to 755 s each on 16 vCPUs (AMD EPYC).", "r²SCAN relaxation of the superlattice in VASP (128 atoms): 3,055 s on 60 vCPUs (AMD EPYC)."]}